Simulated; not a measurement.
{"formula": "Ba3Mo2O8", "space_group": "C2", "property": "orbital make-up of the electronic states", "method": {"name": "r²SCAN+U (U = 2.7 eV on Mo), with Löwdin's projections of the states", "program": "our DFT code", "known_error": "In our tests on eleven compounds of Cr to Ni, VASP's U, which acts on other orbitals than our DFT code's, gave the d states 1 to 9 points more of the valence edge, in one made the lowest empty state another band's, and moved the d states' centre up by up to 0.4 eV and the anion's p down by up to 0.6 in the five where those were compared, while another choice of orbitals often changes a share by 10 to 60% of itself."}, "notes": ["Our DFT code projects the states on free atoms' orbitals, made orthogonal by Löwdin's method, and our own script averages over energy, so counts and shares are approximate.", "A shell's centre is the mean energy of the middle 80% of its filled states, over all its element's atoms, and its marks are the means around their 10% and 90% points. Its count includes its share of the bonds, so a formally empty shell has one too.", "What a shell has below the lowest energy that is counted, as in the 2s bands of N, O and F, is left out, so its count can be short.", "Energies are from the valence-band top, and states are counted down to −12 eV, or −17 for Ba 5p. A shell may have gaps between its marks, so its centre is a mean and needn't be a level. Weight in a distant band can pull a mark far out, and the centre too.", "The U lowers the filled states of the shell that it acts on and raises the empty ones, so these figures depend on its size.", "The shares of the highest filled and the lowest empty state are means over any states that are degenerate with them. Those within 0.3 eV can differ, since a flatter band nearby can outweigh that state.", "The rest of the states lies in shells that aren't named, such as most elements' outer s, or in no orbital, as between the atoms. Most metals' empty p shells aren't projected on, so their neighbours' counts and shares take in part of that weight.", "The empty d shell of Ba is projected on for the shares, and not for the counts.", "The d shell of Ba is wide enough to take in part of the neighbours' states, so its weight in the filled states can be too high.", "These states are calculated without spin–orbit coupling, which would split Ba 5p.", "The remaining notes are on the crystal's structure and ground state.", "The gap in r²SCAN+U may be too narrow, but a U on Mo or W can also open a gap in a crystal that is really a metal.", "r²SCAN+U can choose the wrong magnetic order, or give one to a crystal that really has none.", "A U can give moments to a compound with one d electron that really has none, as it does the metal SrVO₃, and VO₂, whose ions really pair.", "With a U, an order of the d orbitals can distort a crystal far more than it really does."], "caution": "The crystal's structure or ground state is in some doubt; see the notes after the results.", "structure": {"cell": {"a": 10.433, "b": 5.952, "c": 7.898, "beta": 116.34}, "sites": [["Ba", "2a", 0, 0, 0], ["Ba", "4c", 0.2041, 0.9668, 0.6057], ["Mo", "4c", 0.0984, 0.4679, 0.7875], ["O", "4c", 0.0129, 0.7207, 0.298], ["O", "4c", 0.0341, 0.2411, 0.3117], ["O", "4c", 0.1926, 0.369, 0.0314], ["O", "4c", 0.2319, 0.4694, 0.6945]], "relaxed_in": "r²SCAN+U (U = 2.7 eV on Mo)", "starting_structure": "a calculated one from the Open Quantum Materials Database"}, "values": {"filled_shells": {"Ba 5p": {"electrons_per_atom": 5.9, "centre_eV": -12.88, "lower_mark_eV": -13.3, "upper_mark_eV": -11.9}, "Mo 4d": {"electrons_per_atom": 3.6, "centre_eV": -5.42, "lower_mark_eV": -6.3, "upper_mark_eV": -1.5}, "O 2p": {"electrons_per_atom": 4.9, "centre_eV": -4.3, "lower_mark_eV": -6.0, "upper_mark_eV": -3.1}}, "shares_within_0.3_eV_of_the_valence_band_top_percent": {"O 2p": 46, "Mo 4d": 45, "Ba 5d": 4, "the rest": 5}, "shares_within_0.3_eV_of_the_conduction_band_bottom_percent": {"Mo 4d": 58, "O 2p": 30, "Ba 5d": 7, "the rest": 5}, "shares_of_the_highest_filled_state_percent": {"O 2p": 47, "Mo 4d": 44, "Ba 5d": 4, "the rest": 5}, "shares_of_the_lowest_empty_state_percent": {"Mo 4d": 56, "O 2p": 26, "Ba 5d": 11, "the rest": 6}}, "ground_state": {"method": "r²SCAN+U", "program": "our DFT code", "energy_above_hull_meV_per_atom": 73, "magnetic_order": "antiferromagnetic"}, "notes_on_the_results": {"notes": ["The highest energy at which Ba 5p holds most of the states is −12.45 eV, and the next band begins 5.95 eV above that.", "The remaining notes are on the crystal's structure and ground state.", "The crystal's relaxation began in space group R-3m with 13 atoms in the primitive cell, and didn't keep that symmetry.", "The electrons with a U may settle in several states, and this is the lowest that a search found in this cell."]}, "run_times": {"this_property": ["Our DFT code, r²SCAN+U single point with density of states, 2 runs (26 atoms, 75 k-points, 600-point k-mesh for the density of states, spin-polarised): 7.0 to 9.5 min each on 16 vCPUs (AMD EPYC).", "Of these, the runs added for the analysis of the shells (methods run: r²SCAN+U) used 1.9 vCPU-hours.", "Of these, the runs added for the analysis of the band edges (methods run: r²SCAN+U) used 2.5 vCPU-hours.", "A calculation may also rest on runs that weren't added for it."]}}